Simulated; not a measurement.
{"formula": "CoPtGe2", "space_group": "P2_1/m", "property": "electric field gradients and quadrupole couplings", "method": {"name": "r²SCAN", "program": "dft", "known_error": "These runs use's own PAW data, which differ from the ground state's."}, "notes": ["The gradients are for atoms at rest. Vzz is the tensor's principal value of largest size. A coupling is the size of eQVzz/h, for the isotope's tabulated quadrupole moment Q (Stone, IAEA, INDC(NDS)-0833, 2021). A site's number counts its element's sites in the structure's order.", "Spin–orbit coupling is left out, which can move the gradients at and beside Pt. In our tests it moved some heavy elements' by next to nothing, and Bi's in Bi₂Se₃ by over half.", "We haven't compared a gradient at Pt with measurement, so the known error doesn't cover it."], "caution": "Some of these results are doubtful; see the notes after them.", "values": {"sites": {"Co": {"Vzz_1e21_V_per_m2": -0.72, "asymmetry": 0.73, "isotope": "59Co", "quadrupole_coupling_size_MHz": 7.27, "highest_NQR_line_MHz": 1.47}, "Pt": {"Vzz_1e21_V_per_m2": 16.7, "asymmetry": 0.59, "Vzz_axis": "along b"}, "Ge1": {"Vzz_1e21_V_per_m2": 6.16, "asymmetry": 0.95, "isotope": "73Ge", "quadrupole_coupling_size_MHz": 29.2, "highest_NQR_line_MHz": 4.49}, "Ge2": {"Vzz_1e21_V_per_m2": -6.27, "asymmetry": 0.98, "isotope": "73Ge", "quadrupole_coupling_size_MHz": 29.7, "highest_NQR_line_MHz": 4.54}}}, "structure": {"cell": {"a": 5.361, "b": 3.56, "c": 6.114, "beta": 90.4}, "sites": [["Co", "2e", 0.0026, 0.25, 0.2979], ["Pt", "2e", 0.5004, 0.25, 0.2053], ["Ge", "2e", 0.1683, 0.25, 0.9156], ["Ge", "2e", 0.7186, 0.25, 0.5809]], "relaxed_in": "r²SCAN", "starting_structure": "a guess, made by putting other elements into another crystal's structure, and relaxing or resizing it with learned potentials"}, "ground_state": {"method": "r²SCAN", "program": "dft", "energy_above_hull_meV_per_atom": 0, "magnetic_order": "none"}, "notes_on_the_results": {"notes": ["By Löwdin's projections in the DFT code, Pt's d orbitals hold 8.93 electrons, and dxy + dx²−y² − (dxz + dyz)/2 − dz² is −0.06, with z along the axis of Vzz. These counts move charge from anions to cations, so they compare only between sites with like neighbours, and to about 0.03 electron. A positive imbalance makes Vzz more positive, but uneven p orbitals, which aren't counted, often outweigh it.", "The gradient at Pt is what is left of large parts that cancel.", "At Co, Ge1 and Ge2, a coarser mesh of k-points may change the gradient by up to a quarter, or by 0.04 × 10²¹ V/m² where it is small.", "Where the asymmetry is near 1, Vzz's sign and axis say little."]}, "run_times": {"this_property": ["r²SCAN single point with electric field gradients (8 atoms, 3,366 k-points): 78 s on 16 vCPUs (Intel Xeon).", "r²SCAN single point with electric field gradients on a coarser k-mesh as a check (8 atoms, 1,512 k-points): 49 s on 4 vCPUs (Intel Xeon).", "r²SCAN single point (8 atoms, 720 k-points): 17 s on 16 vCPUs (AMD EPYC).", "Together these used 29 vCPU-minutes."]}}